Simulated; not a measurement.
{"formula": "Sc6Co5", "space_group": "Immm", "property": "electric field gradients and quadrupole couplings", "method": {"name": "r²SCAN", "program": "dft", "known_error": "In our tests on 74 crystals, none a known magnet or with a U, 83 quadrupole couplings lay typically 10% from the measured ones, but small ones can be far off, and in four salts with nearly degenerate d orbitals Fe's Mössbauer splittings were mostly 1.6 to 3 times too large."}, "notes": ["The gradients are for atoms at rest. Vzz is the tensor's principal value of largest size. A coupling is the size of eQVzz/h, for the isotope's tabulated quadrupole moment Q (Stone, IAEA, INDC(NDS)-0833, 2021). A site's number counts its element's sites in the structure's order.", "The gradients are those of the magnetic state, whose order, uneven filling of the orbitals or slight distortion can give a site a gradient or an asymmetry that the structure's symmetry forbids. Where it makes a site's atoms differ, the largest is given. An NQR line leaves out the hyperfine field of that order, which would split it.", "The remaining notes are on the crystal's structure and ground state.", "r²SCAN puts the magnetic metals Cr, Fe and Co too low in energy beside many of their compounds, so one that has been made can seem unstable, most of all where that element is among its competing phases.", "r²SCAN can give a metal moments that are too large, or that the real one lacks, and can choose the wrong order."], "caution": "Some of these results are doubtful; see the notes after them.", "values": {"sites": {"Sc1": {"Vzz_1e21_V_per_m2": -3.42, "asymmetry": 0.31, "Vzz_axis": "along c", "isotope": "45Sc", "quadrupole_coupling_size_MHz": 18.2, "highest_NQR_line_MHz": 3.86}, "Sc2": {"Vzz_1e21_V_per_m2": 2.52, "asymmetry": 0.69, "Vzz_axis": "at 12° to its shortest bond (to Co)", "isotope": "45Sc", "quadrupole_coupling_size_MHz": 13.4, "highest_NQR_line_MHz": 2.73}, "Co1": {"Vzz_1e21_V_per_m2": 1.33, "asymmetry": 0.49, "isotope": "59Co", "quadrupole_coupling_size_MHz": 13.5, "highest_NQR_line_MHz": 2.82}, "Co2": {"Vzz_1e21_V_per_m2": -1.3, "asymmetry": 0.46, "isotope": "59Co", "quadrupole_coupling_size_MHz": 13.2, "highest_NQR_line_MHz": 2.76}, "Co3": {"Vzz_1e21_V_per_m2": null}}}, "structure": {"cell": {"a": 4.461, "b": 6.145, "c": 13.337}, "sites": [["Sc", "4g", 0, 0.2538, 0], ["Sc", "8l", 0, 0.2474, 0.3342], ["Co", "2b", 0, 0.5, 0.5], ["Co", "4i", 0, 0, 0.1649], ["Co", "4j", 0.5, 0, 0.3275]], "relaxed_in": "r²SCAN", "starting_structure": "a calculated one from the Alexandria database"}, "ground_state": {"method": "r²SCAN", "program": "dft", "energy_above_hull_meV_per_atom": 60, "magnetic_order": "antiferromagnetic"}, "notes_on_the_results": {"notes": ["In 10²¹ V/m², Vzz comes out as −0.02 (asymmetry 0.70) at Co3. That isn't given as a value, since it changes much with the k-points.", "At Co1 and Co2, a coarser mesh of k-points may change the gradient by up to a quarter, or by 0.04 × 10²¹ V/m² where it is small."]}, "run_times": {"this_property": ["r²SCAN single point with electric field gradients, 2 runs (22 atoms, spin-polarised): 2.5 min (252 k-points) and 3.6 min (528 k-points) on 16 vCPUs (AMD EPYC)."]}}